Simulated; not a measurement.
{"formula": "Ca5Ge2N6", "space_group": "C2/c", "property": "electric field gradients and quadrupole couplings", "method": {"name": "r²SCAN", "program": "dft", "known_error": "In our tests on 74 crystals, 83 quadrupole couplings of various elements lay typically 10% from the measured ones, and within 25% four times in five, though small ones can be far off."}, "notes": ["The gradients are for atoms at rest. Vzz is the tensor's principal value of largest size. A coupling is the size of eQVzz/h, for the isotope's tabulated quadrupole moment Q (Stone, IAEA, INDC(NDS)-0833, 2021). A site's number counts its element's sites in the structure's order.", "The remaining notes are on the crystal's structure and ground state.", "The gap in r²SCAN is typically 20 to 30% too narrow, by our tests."], "caution": "Some of these results are doubtful; see the notes after them.", "structure": {"cell": {"a": 10.171, "b": 6.001, "c": 12.987, "beta": 99.45}, "sites": [["Ca", "4e", 0, 0.1219, 0.25], ["Ca", "8f", 0.0753, 0.2466, 0.0055], ["Ca", "8f", 0.1513, 0.4084, 0.7157], ["Ge", "8f", 0.2199, 0.3731, 0.4201], ["N", "8f", 0.0495, 0.4587, 0.3707], ["N", "8f", 0.1522, 0.0286, 0.6553], ["N", "8f", 0.2284, 0.0482, 0.4363]], "relaxed_in": "r²SCAN", "starting_structure": "a calculated one from the Materials Project"}, "values": {"sites": {"Ca1": {"Vzz_1e21_V_per_m2": -5.54, "asymmetry": 0.72, "isotope": "43Ca", "quadrupole_coupling_size_MHz": 5.46, "highest_NQR_line_MHz": 1.11}, "Ca2": {"Vzz_1e21_V_per_m2": 5.31, "asymmetry": 0.4, "isotope": "43Ca", "quadrupole_coupling_size_MHz": 5.24, "highest_NQR_line_MHz": 1.1}, "Ca3": {"Vzz_1e21_V_per_m2": 4.52, "asymmetry": 0.22, "isotope": "43Ca", "quadrupole_coupling_size_MHz": 4.46, "highest_NQR_line_MHz": 0.951}, "Ge": {"Vzz_1e21_V_per_m2": 7.56, "asymmetry": 0.95, "isotope": "73Ge", "quadrupole_coupling_size_MHz": 35.8, "highest_NQR_line_MHz": 5.51}, "N1": {"Vzz_1e21_V_per_m2": 3.43, "asymmetry": 0.31, "Vzz_axis": "towards a neighbouring Ge", "isotope": "14N", "quadrupole_coupling_size_MHz": 1.7, "highest_NQR_line_MHz": 1.41}, "N2": {"Vzz_1e21_V_per_m2": 3.08, "asymmetry": 0.17, "Vzz_axis": "towards a neighbouring Ge", "isotope": "14N", "quadrupole_coupling_size_MHz": 1.52, "highest_NQR_line_MHz": 1.2}, "N3": {"Vzz_1e21_V_per_m2": -4.36, "asymmetry": 0.31, "Vzz_axis": "at 87° to its shortest bond (to Ge)", "isotope": "14N", "quadrupole_coupling_size_MHz": 2.16, "highest_NQR_line_MHz": 1.79}}}, "ground_state": {"method": "r²SCAN", "program": "dft", "energy_above_hull_meV_per_atom": 14, "magnetic_order": "none"}, "notes_on_the_results": {"notes": ["By Löwdin's projections, N1's p orbital along the axis of Vzz holds 1.34 electrons, and the two across it 1.52 each on average; N2's p orbital along the axis of Vzz holds 1.35 electrons, and the two across it 1.52 each on average; N3's p orbital along the axis of Vzz holds 1.59 electrons, and the two across it 1.38 each on average. These counts move charge from anions to cations, so they compare only between sites with like neighbours, and to about 0.03 electron. In our tests such counts followed large changes of a gradient, but not always those of about 10%.", "Where the asymmetry is near 1, Vzz's sign and axis say little.", "The remaining notes are on the crystal's structure and ground state.", "The crystal lies 14 meV per atom above another structure of this formula, one built by analogy with a form of Ca₅Si₂N₆, in space group C2/m."]}, "run_times": {"this_property": ["r²SCAN single point with electric field gradients (26 atoms, 120 k-points): 13 s on 16 vCPUs (AMD EPYC).", "r²SCAN single point (26 atoms, 120 k-points): 22 s on 16 vCPUs (AMD EPYC).", "Together these used 9.3 vCPU-minutes."]}}